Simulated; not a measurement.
{"series": "A molecule breaks one of a surface atom's bonds (the etchant: HF; the proton's relay: none; the surface: Si₀.₅Ge₀.₅(100)-(2×1), with one H on each dimer atom; the site: 2; the atom's end groups at first: F; the kind of bond: one to the solid; the earlier steps' gas: HF)", "what_changes": "the number of earlier steps on that atom, and where an atom has unlike bonds the one that breaks", "about": "These values are gathered from the members' own records, and the series may have further members that aren't given here. A pair of members is compared in the methods that have both. The methods disagree on it if two put it in opposite orders, each by more than any stated margin, and it's otherwise too close to tell if one is within that margin. Signs are counted likewise. A percentage is null where the mean size is within the margin. Agreement between methods doesn't show that they're right.", "quantities": [{"quantity": "the barrier from the lowest earlier minimum on the surface to the saddle, in eV", "methods_and_checks": ["Plane-wave PAW DFT on slabs in VASP 6.6.1, with no zero-point terms. A learned potential proposed the structures, r²SCAN+rVV10 converged them, and any other method is a single point on those. Where 17 saddles from the same search were set against experiments, mostly for small molecules on silicon and metals, r²SCAN+rVV10's energy from the gas was off by 0.38 eV on average (70% of their mean size), and too low in 16. Against seven measured activation energies of eliminations from silanes, halodisilanes and germanes in the gas, r²SCAN+rVV10 with zero-point terms was off by 0.18 eV on average (8%), and missed our mark on the changes between like reactions (0.28 eV off, or about 100% of their mean size). On those molecules ωB97M-V (7%) and CCSD(T) (5%) met our marks. The highest step of one atom's removal didn't predict the measured activation energies of eight whole etches of Si and SiO₂, and missed our mark. Three of those, all by halogens or their atoms, had a stage for which no path to a stable product was found, and the other five were off by 0.8 eV on average (about 80%). These checks, and any counts of repeated searches, are from calculations in our DFT code, another code. The quickest 26 of 28 steps that were searched afresh in both codes had the same sort of outcome, though in one a search found only a part of the path. Their r²SCAN+rVV10 barriers and other energies differed by a mean 0.018 eV (under 2%), and by at most 0.05 eV but for two reaction energies (0.13 and 0.28 eV), whose searches probably found different products. The other 2 weren't compared. RPBE has no dispersion term, so can put a state that dispersion binds, as it does a large adsorbed molecule, far too high. The methods' agreement is therefore also counted without it. A value “on a cluster” is a hybrid's on the slab, corrected to the named method on a cluster that is cut from it, and so isn't independent of that hybrid's."], "members": [{"member": "0, (*Ge)(*GeH)(*Si)SiF, bond to *Ge (a back bond)", "note": "Its own record lists a doubt.", "r²SCAN+rVV10": 1.46, "HSE06-D3(BJ)": 1.62, "rev-vdW-DF2": 1.39, "RPBE": 1.49, "ωB97M-V on a cluster": 1.65}, {"member": "0, (*Ge)(*GeH)(*Si)SiF, bond to *Si (a back bond)", "note": "Its own record lists a doubt.", "r²SCAN+rVV10": 1.55, "HSE06-D3(BJ)": 1.73, "rev-vdW-DF2": 1.49, "RPBE": 1.59, "ωB97M-V on a cluster": 1.8}, {"member": "1, (*Ge)(*Si)SiF₂, bond to *Si (a back bond)", "note": "Its own record lists a doubt.", "r²SCAN+rVV10": 1.46, "CCSD(T) on a cluster": 1.87, "HSE06-D3(BJ)": 1.68, "rev-vdW-DF2": 1.44, "RPBE": 1.53, "ωB97M-V on a cluster": 1.75}], "agreement": {"margin": 0.03, "all methods but RPBE and ωB97M-V on a cluster and CCSD(T) on a cluster": {"on_each_member's_sign": {"agree": 3, "disagree": 0}, "on_each_pair's_order": {"agree": 2, "disagree": 0, "too_close_to_tell": 1}}, "all methods": {"on_each_member's_sign": {"agree": 3, "disagree": 0}, "on_each_pair's_order": {"agree": 2, "disagree": 0, "too_close_to_tell": 1}}, "HSE06-D3(BJ) against r²SCAN+rVV10": {"on_each_member's_sign": {"agree": 3, "disagree": 0}, "on_each_pair's_order": {"agree": 2, "disagree": 0, "too_close_to_tell": 1}, "mean_difference": 0.187, "mean_absolute_difference_as_percent_of_the_mean_size": 12.5, "mean_absolute_difference_in_changes_between_members_as_percent_of_their_mean_size": 66.7}, "rev-vdW-DF2 against r²SCAN+rVV10": {"on_each_member's_sign": {"agree": 3, "disagree": 0}, "on_each_pair's_order": {"agree": 2, "disagree": 0, "too_close_to_tell": 1}, "mean_difference": -0.05, "mean_absolute_difference_as_percent_of_the_mean_size": 3.4, "mean_absolute_difference_in_changes_between_members_as_percent_of_their_mean_size": 55.6}, "RPBE against r²SCAN+rVV10": {"on_each_member's_sign": {"agree": 3, "disagree": 0}, "on_each_pair's_order": {"agree": 2, "disagree": 0, "too_close_to_tell": 1}, "mean_difference": 0.0467, "mean_absolute_difference_as_percent_of_the_mean_size": 3.1, "mean_absolute_difference_in_changes_between_members_as_percent_of_their_mean_size": 44.4}, "ωB97M-V on a cluster against r²SCAN+rVV10": {"on_each_member's_sign": {"agree": 3, "disagree": 0}, "on_each_pair's_order": {"agree": 2, "disagree": 0, "too_close_to_tell": 1}, "mean_difference": 0.243, "mean_absolute_difference_as_percent_of_the_mean_size": 16.3, "mean_absolute_difference_in_changes_between_members_as_percent_of_their_mean_size": 111.1}}}, {"quantity": "the largest rise on the whole way from the reactants to the products, any desorption included, in eV", "methods_and_checks": ["Plane-wave PAW DFT on slabs in VASP 6.6.1, with no zero-point terms. A learned potential proposed the structures, r²SCAN+rVV10 converged them, and any other method is a single point on those. Where 17 saddles from the same search were set against experiments, mostly for small molecules on silicon and metals, r²SCAN+rVV10's energy from the gas was off by 0.38 eV on average (70% of their mean size), and too low in 16. Against seven measured activation energies of eliminations from silanes, halodisilanes and germanes in the gas, r²SCAN+rVV10 with zero-point terms was off by 0.18 eV on average (8%), and missed our mark on the changes between like reactions (0.28 eV off, or about 100% of their mean size). On those molecules ωB97M-V (7%) and CCSD(T) (5%) met our marks. The highest step of one atom's removal didn't predict the measured activation energies of eight whole etches of Si and SiO₂, and missed our mark. Three of those, all by halogens or their atoms, had a stage for which no path to a stable product was found, and the other five were off by 0.8 eV on average (about 80%). These checks, and any counts of repeated searches, are from calculations in our DFT code, another code. The quickest 26 of 28 steps that were searched afresh in both codes had the same sort of outcome, though in one a search found only a part of the path. Their r²SCAN+rVV10 barriers and other energies differed by a mean 0.018 eV (under 2%), and by at most 0.05 eV but for two reaction energies (0.13 and 0.28 eV), whose searches probably found different products. The other 2 weren't compared. RPBE has no dispersion term, so can put a state that dispersion binds, as it does a large adsorbed molecule, far too high. The methods' agreement is therefore also counted without it. A value “on a cluster” is a hybrid's on the slab, corrected to the named method on a cluster that is cut from it, and so isn't independent of that hybrid's."], "members": [{"member": "0, (*Ge)(*GeH)(*Si)SiF, bond to *Ge (a back bond)", "note": "Its own record lists a doubt.", "r²SCAN+rVV10": 1.46, "HSE06-D3(BJ)": 1.62, "rev-vdW-DF2": 1.39, "RPBE": 1.49, "ωB97M-V on a cluster": 1.65}, {"member": "0, (*Ge)(*GeH)(*Si)SiF, bond to *Si (a back bond)", "note": "Its own record lists a doubt.", "r²SCAN+rVV10": 1.55, "HSE06-D3(BJ)": 1.73, "rev-vdW-DF2": 1.49, "RPBE": 1.59, "ωB97M-V on a cluster": 1.8}, {"member": "1, (*Ge)(*Si)SiF₂, bond to *Si (a back bond)", "note": "Its own record lists a doubt.", "r²SCAN+rVV10": 1.46, "CCSD(T) on a cluster": 1.87, "HSE06-D3(BJ)": 1.68, "rev-vdW-DF2": 1.44, "RPBE": 1.53, "ωB97M-V on a cluster": 1.75}], "agreement": {"margin": 0.03, "all methods but RPBE and ωB97M-V on a cluster and CCSD(T) on a cluster": {"on_each_member's_sign": {"agree": 3, "disagree": 0}, "on_each_pair's_order": {"agree": 2, "disagree": 0, "too_close_to_tell": 1}}, "all methods": {"on_each_member's_sign": {"agree": 3, "disagree": 0}, "on_each_pair's_order": {"agree": 2, "disagree": 0, "too_close_to_tell": 1}}, "HSE06-D3(BJ) against r²SCAN+rVV10": {"on_each_member's_sign": {"agree": 3, "disagree": 0}, "on_each_pair's_order": {"agree": 2, "disagree": 0, "too_close_to_tell": 1}, "mean_difference": 0.187, "mean_absolute_difference_as_percent_of_the_mean_size": 12.5, "mean_absolute_difference_in_changes_between_members_as_percent_of_their_mean_size": 66.7}, "rev-vdW-DF2 against r²SCAN+rVV10": {"on_each_member's_sign": {"agree": 3, "disagree": 0}, "on_each_pair's_order": {"agree": 2, "disagree": 0, "too_close_to_tell": 1}, "mean_difference": -0.05, "mean_absolute_difference_as_percent_of_the_mean_size": 3.4, "mean_absolute_difference_in_changes_between_members_as_percent_of_their_mean_size": 55.6}, "RPBE against r²SCAN+rVV10": {"on_each_member's_sign": {"agree": 3, "disagree": 0}, "on_each_pair's_order": {"agree": 2, "disagree": 0, "too_close_to_tell": 1}, "mean_difference": 0.0467, "mean_absolute_difference_as_percent_of_the_mean_size": 3.1, "mean_absolute_difference_in_changes_between_members_as_percent_of_their_mean_size": 44.4}, "ωB97M-V on a cluster against r²SCAN+rVV10": {"on_each_member's_sign": {"agree": 3, "disagree": 0}, "on_each_pair's_order": {"agree": 2, "disagree": 0, "too_close_to_tell": 1}, "mean_difference": 0.243, "mean_absolute_difference_as_percent_of_the_mean_size": 16.3, "mean_absolute_difference_in_changes_between_members_as_percent_of_their_mean_size": 111.1}}}, {"quantity": "the saddle's energy from the gas, in eV", "methods_and_checks": ["Plane-wave PAW DFT on slabs in VASP 6.6.1, with no zero-point terms. A learned potential proposed the structures, r²SCAN+rVV10 converged them, and any other method is a single point on those. Where 17 saddles from the same search were set against experiments, mostly for small molecules on silicon and metals, r²SCAN+rVV10's energy from the gas was off by 0.38 eV on average (70% of their mean size), and too low in 16. Against seven measured activation energies of eliminations from silanes, halodisilanes and germanes in the gas, r²SCAN+rVV10 with zero-point terms was off by 0.18 eV on average (8%), and missed our mark on the changes between like reactions (0.28 eV off, or about 100% of their mean size). On those molecules ωB97M-V (7%) and CCSD(T) (5%) met our marks. The highest step of one atom's removal didn't predict the measured activation energies of eight whole etches of Si and SiO₂, and missed our mark. Three of those, all by halogens or their atoms, had a stage for which no path to a stable product was found, and the other five were off by 0.8 eV on average (about 80%). These checks, and any counts of repeated searches, are from calculations in our DFT code, another code. The quickest 26 of 28 steps that were searched afresh in both codes had the same sort of outcome, though in one a search found only a part of the path. Their r²SCAN+rVV10 barriers and other energies differed by a mean 0.018 eV (under 2%), and by at most 0.05 eV but for two reaction energies (0.13 and 0.28 eV), whose searches probably found different products. The other 2 weren't compared. RPBE has no dispersion term, so can put a state that dispersion binds, as it does a large adsorbed molecule, far too high. The methods' agreement is therefore also counted without it. A value “on a cluster” is a hybrid's on the slab, corrected to the named method on a cluster that is cut from it, and so isn't independent of that hybrid's."], "members": [{"member": "0, (*Ge)(*GeH)(*Si)SiF, bond to *Ge (a back bond)", "note": "Its own record lists a doubt.", "r²SCAN+rVV10": 1.07, "HSE06-D3(BJ)": 1.28, "rev-vdW-DF2": 1.04, "RPBE": 1.42, "ωB97M-V on a cluster": 1.31}, {"member": "0, (*Ge)(*GeH)(*Si)SiF, bond to *Si (a back bond)", "note": "Its own record lists a doubt.", "r²SCAN+rVV10": 1.16, "HSE06-D3(BJ)": 1.4, "rev-vdW-DF2": 1.14, "RPBE": 1.53, "ωB97M-V on a cluster": 1.45}, {"member": "1, (*Ge)(*Si)SiF₂, bond to *Si (a back bond)", "note": "Its own record lists a doubt.", "r²SCAN+rVV10": 1.16, "CCSD(T) on a cluster": 1.64, "HSE06-D3(BJ)": 1.42, "rev-vdW-DF2": 1.19, "RPBE": 1.54, "ωB97M-V on a cluster": 1.5}], "agreement": {"margin": 0.03, "all methods but RPBE and ωB97M-V on a cluster and CCSD(T) on a cluster": {"on_each_member's_sign": {"agree": 3, "disagree": 0}, "on_each_pair's_order": {"agree": 2, "disagree": 0, "too_close_to_tell": 1}}, "all methods": {"on_each_member's_sign": {"agree": 3, "disagree": 0}, "on_each_pair's_order": {"agree": 2, "disagree": 0, "too_close_to_tell": 1}}, "HSE06-D3(BJ) against r²SCAN+rVV10": {"on_each_member's_sign": {"agree": 3, "disagree": 0}, "on_each_pair's_order": {"agree": 2, "disagree": 0, "too_close_to_tell": 1}, "mean_difference": 0.237, "mean_absolute_difference_as_percent_of_the_mean_size": 20.9, "mean_absolute_difference_in_changes_between_members_as_percent_of_their_mean_size": 55.6}, "rev-vdW-DF2 against r²SCAN+rVV10": {"on_each_member's_sign": {"agree": 3, "disagree": 0}, "on_each_pair's_order": {"agree": 2, "disagree": 0, "too_close_to_tell": 1}, "mean_difference": -0.00667, "mean_absolute_difference_as_percent_of_the_mean_size": 2.4, "mean_absolute_difference_in_changes_between_members_as_percent_of_their_mean_size": 66.7}, "RPBE against r²SCAN+rVV10": {"on_each_member's_sign": {"agree": 3, "disagree": 0}, "on_each_pair's_order": {"agree": 2, "disagree": 0, "too_close_to_tell": 1}, "mean_difference": 0.367, "mean_absolute_difference_as_percent_of_the_mean_size": 32.4, "mean_absolute_difference_in_changes_between_members_as_percent_of_their_mean_size": 33.3}, "ωB97M-V on a cluster against r²SCAN+rVV10": {"on_each_member's_sign": {"agree": 3, "disagree": 0}, "on_each_pair's_order": {"agree": 2, "disagree": 0, "too_close_to_tell": 1}, "mean_difference": 0.29, "mean_absolute_difference_as_percent_of_the_mean_size": 25.7, "mean_absolute_difference_in_changes_between_members_as_percent_of_their_mean_size": 111.1}}}, {"quantity": "the adsorption energy, in eV", "methods_and_checks": ["Plane-wave PAW DFT on slabs in VASP 6.6.1, with no zero-point terms. A learned potential proposed the structures, r²SCAN+rVV10 converged them, and any other method is a single point on those. Where 17 saddles from the same search were set against experiments, mostly for small molecules on silicon and metals, r²SCAN+rVV10's energy from the gas was off by 0.38 eV on average (70% of their mean size), and too low in 16. Against seven measured activation energies of eliminations from silanes, halodisilanes and germanes in the gas, r²SCAN+rVV10 with zero-point terms was off by 0.18 eV on average (8%), and missed our mark on the changes between like reactions (0.28 eV off, or about 100% of their mean size). On those molecules ωB97M-V (7%) and CCSD(T) (5%) met our marks. The highest step of one atom's removal didn't predict the measured activation energies of eight whole etches of Si and SiO₂, and missed our mark. Three of those, all by halogens or their atoms, had a stage for which no path to a stable product was found, and the other five were off by 0.8 eV on average (about 80%). These checks, and any counts of repeated searches, are from calculations in our DFT code, another code. The quickest 26 of 28 steps that were searched afresh in both codes had the same sort of outcome, though in one a search found only a part of the path. Their r²SCAN+rVV10 barriers and other energies differed by a mean 0.018 eV (under 2%), and by at most 0.05 eV but for two reaction energies (0.13 and 0.28 eV), whose searches probably found different products. The other 2 weren't compared. RPBE has no dispersion term, so can put a state that dispersion binds, as it does a large adsorbed molecule, far too high. The methods' agreement is therefore also counted without it. A value “on a cluster” is a hybrid's on the slab, corrected to the named method on a cluster that is cut from it, and so isn't independent of that hybrid's."], "members": [{"member": "0, (*Ge)(*GeH)(*Si)SiF, bond to *Ge (a back bond)", "note": "Its own record lists a doubt.", "r²SCAN+rVV10": -0.39, "HSE06-D3(BJ)": -0.33, "rev-vdW-DF2": -0.35, "RPBE": -0.07, "ωB97M-V on a cluster": -0.34}, {"member": "0, (*Ge)(*GeH)(*Si)SiF, bond to *Si (a back bond)", "note": "Its own record lists a doubt.", "r²SCAN+rVV10": -0.39, "HSE06-D3(BJ)": -0.33, "rev-vdW-DF2": -0.35, "RPBE": -0.06, "ωB97M-V on a cluster": -0.35}, {"member": "1, (*Ge)(*Si)SiF₂, bond to *Si (a back bond)", "note": "Its own record lists a doubt.", "r²SCAN+rVV10": -0.3, "CCSD(T) on a cluster": -0.23, "HSE06-D3(BJ)": -0.25, "rev-vdW-DF2": -0.26, "RPBE": 0.01, "ωB97M-V on a cluster": -0.25}], "agreement": {"margin": 0.03, "all methods but RPBE and ωB97M-V on a cluster and CCSD(T) on a cluster": {"on_each_member's_sign": {"agree": 3, "disagree": 0}, "on_each_pair's_order": {"agree": 2, "disagree": 0, "too_close_to_tell": 1}}, "all methods": {"on_each_member's_sign": {"agree": 2, "disagree": 0, "too_close_to_tell": 1}, "on_each_pair's_order": {"agree": 2, "disagree": 0, "too_close_to_tell": 1}}, "HSE06-D3(BJ) against r²SCAN+rVV10": {"on_each_member's_sign": {"agree": 3, "disagree": 0}, "on_each_pair's_order": {"agree": 2, "disagree": 0, "too_close_to_tell": 1}, "mean_difference": 0.0567, "mean_absolute_difference_as_percent_of_the_mean_size": 15.7, "mean_absolute_difference_in_changes_between_members_as_percent_of_their_mean_size": 11.1}, "rev-vdW-DF2 against r²SCAN+rVV10": {"on_each_member's_sign": {"agree": 3, "disagree": 0}, "on_each_pair's_order": {"agree": 2, "disagree": 0, "too_close_to_tell": 1}, "mean_difference": 0.04, "mean_absolute_difference_as_percent_of_the_mean_size": 11.1, "mean_absolute_difference_in_changes_between_members_as_percent_of_their_mean_size": 0.0}, "RPBE against r²SCAN+rVV10": {"on_each_member's_sign": {"agree": 2, "disagree": 0, "too_close_to_tell": 1}, "on_each_pair's_order": {"agree": 2, "disagree": 0, "too_close_to_tell": 1}, "mean_difference": 0.32, "mean_absolute_difference_as_percent_of_the_mean_size": 88.9, "mean_absolute_difference_in_changes_between_members_as_percent_of_their_mean_size": 22.2}, "ωB97M-V on a cluster against r²SCAN+rVV10": {"on_each_member's_sign": {"agree": 3, "disagree": 0}, "on_each_pair's_order": {"agree": 2, "disagree": 0, "too_close_to_tell": 1}, "mean_difference": 0.0467, "mean_absolute_difference_as_percent_of_the_mean_size": 13.0, "mean_absolute_difference_in_changes_between_members_as_percent_of_their_mean_size": 11.1}}}, {"quantity": "the reaction energy, in eV", "methods_and_checks": ["Plane-wave PAW DFT on slabs in VASP 6.6.1, with no zero-point terms. A learned potential proposed the structures, r²SCAN+rVV10 converged them, and any other method is a single point on those. Where 17 saddles from the same search were set against experiments, mostly for small molecules on silicon and metals, r²SCAN+rVV10's energy from the gas was off by 0.38 eV on average (70% of their mean size), and too low in 16. Against seven measured activation energies of eliminations from silanes, halodisilanes and germanes in the gas, r²SCAN+rVV10 with zero-point terms was off by 0.18 eV on average (8%), and missed our mark on the changes between like reactions (0.28 eV off, or about 100% of their mean size). On those molecules ωB97M-V (7%) and CCSD(T) (5%) met our marks. The highest step of one atom's removal didn't predict the measured activation energies of eight whole etches of Si and SiO₂, and missed our mark. Three of those, all by halogens or their atoms, had a stage for which no path to a stable product was found, and the other five were off by 0.8 eV on average (about 80%). These checks, and any counts of repeated searches, are from calculations in our DFT code, another code. The quickest 26 of 28 steps that were searched afresh in both codes had the same sort of outcome, though in one a search found only a part of the path. Their r²SCAN+rVV10 barriers and other energies differed by a mean 0.018 eV (under 2%), and by at most 0.05 eV but for two reaction energies (0.13 and 0.28 eV), whose searches probably found different products. The other 2 weren't compared. RPBE has no dispersion term, so can put a state that dispersion binds, as it does a large adsorbed molecule, far too high. The methods' agreement is therefore also counted without it. A value “on a cluster” is a hybrid's on the slab, corrected to the named method on a cluster that is cut from it, and so isn't independent of that hybrid's."], "members": [{"member": "0, (*Ge)(*GeH)(*Si)SiF, bond to *Ge (a back bond)", "note": "Its own record lists a doubt.", "r²SCAN+rVV10": -0.71, "HSE06-D3(BJ)": -0.5, "rev-vdW-DF2": -0.54, "RPBE": -0.17, "ωB97M-V on a cluster": -0.67}, {"member": "0, (*Ge)(*GeH)(*Si)SiF, bond to *Si (a back bond)", "note": "Its own record lists a doubt.", "r²SCAN+rVV10": -0.98, "HSE06-D3(BJ)": -0.76, "rev-vdW-DF2": -0.85, "RPBE": -0.49, "ωB97M-V on a cluster": -0.98}, {"member": "1, (*Ge)(*Si)SiF₂, bond to *Si (a back bond)", "note": "Its own record lists a doubt.", "r²SCAN+rVV10": -1.31, "CCSD(T) on a cluster": -1.28, "HSE06-D3(BJ)": -1.09, "rev-vdW-DF2": -1.12, "RPBE": -0.81, "ωB97M-V on a cluster": -1.33}], "agreement": {"margin": 0.03, "all methods but RPBE and ωB97M-V on a cluster and CCSD(T) on a cluster": {"on_each_member's_sign": {"agree": 3, "disagree": 0}, "on_each_pair's_order": {"agree": 3, "disagree": 0}}, "all methods": {"on_each_member's_sign": {"agree": 3, "disagree": 0}, "on_each_pair's_order": {"agree": 3, "disagree": 0}}, "HSE06-D3(BJ) against r²SCAN+rVV10": {"on_each_member's_sign": {"agree": 3, "disagree": 0}, "on_each_pair's_order": {"agree": 3, "disagree": 0}, "mean_difference": 0.217, "mean_absolute_difference_as_percent_of_the_mean_size": 21.7, "mean_absolute_difference_in_changes_between_members_as_percent_of_their_mean_size": 1.7}, "rev-vdW-DF2 against r²SCAN+rVV10": {"on_each_member's_sign": {"agree": 3, "disagree": 0}, "on_each_pair's_order": {"agree": 3, "disagree": 0}, "mean_difference": 0.163, "mean_absolute_difference_as_percent_of_the_mean_size": 16.3, "mean_absolute_difference_in_changes_between_members_as_percent_of_their_mean_size": 10.0}, "RPBE against r²SCAN+rVV10": {"on_each_member's_sign": {"agree": 3, "disagree": 0}, "on_each_pair's_order": {"agree": 3, "disagree": 0}, "mean_difference": 0.51, "mean_absolute_difference_as_percent_of_the_mean_size": 51.0, "mean_absolute_difference_in_changes_between_members_as_percent_of_their_mean_size": 8.3}, "ωB97M-V on a cluster against r²SCAN+rVV10": {"on_each_member's_sign": {"agree": 3, "disagree": 0}, "on_each_pair's_order": {"agree": 3, "disagree": 0}, "mean_difference": 0.00667, "mean_absolute_difference_as_percent_of_the_mean_size": 2.0, "mean_absolute_difference_in_changes_between_members_as_percent_of_their_mean_size": 10.0}}}]}